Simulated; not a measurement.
{"title": "On amorphous HfOF₂, one Hf atom takes 4 Br in exchange for the surface's halide", "sort": "ligand exchange", "process": "A model of a step in thermal atomic layer etching. Materials and reagents are varied systematically, so this pair needn't be a known or workable etch.", "surface": "amorphous HfOF₂. The reacting atom is one of the top Hf atoms, chosen for its bonds to F. As prepared it has 6 F as neighbours, of which 1 F is terminal. But the starting surface here is a rebuilt form that a search found, 0.24 eV below the prepared one in r²SCAN+rVV10, in which the Hf atom has moved 2.1 Å and has 6 F and 1 O as neighbours.", "notation": "Each energy is that of its equation's right side less the left, so it's negative where energy is released. What isn't in square brackets is a gas.", "series": [{"series": "On fluorides and fluorinated surfaces, a metal atom takes 4 Br in exchange for the surface's halide", "what_changes": "the surface", "here": "amorphous HfOF₂"}, {"series": "On amorphous HfOF₂, one Hf atom takes 4 of an anionic ligand in exchange for the surface's halide", "what_changes": "the ligand", "here": "Br"}, {"series": "On amorphous HfOF₂, one Hf atom takes one Br after another", "what_changes": "their number", "here": 4}, {"series": "On fluorides and fluorinated surfaces, a metal atom takes as many Br as its valence", "what_changes": "the surface", "here": "amorphous HfOF₂"}], "method": {"slab": "The slab is the lowest of 16 melts that were quenched within about 25 ps by the learned potential PET-MAD with D3(BJ). Both its sides were relaxed in r²SCAN+rVV10 before its lowest atoms were held. For this record DFT relaxed all but the 36 held atoms of the slab's 104 (Hf₂₆O₂₆F₅₂), in a periodic cell of 11.80 by 11.80 Å at 90° (1.39 nm²) that is 32.5 Å high.", "dft": "Plane-wave PAW DFT in our DFT code, with a cutoff of 570 eV (around which the plane waves fade out), the Γ point alone, Gaussian smearing of 0.02 eV and a dipole correction. Each gas is one molecule in a box, at the same cutoff. Structures were converged on r²SCAN+rVV10's own forces, to 0.03 eV/Å unless a doubt says otherwise, by our optimiser, in which a learned potential only chooses the next point. Each energy is then a single point with a search for lower electronic states, magnetic ones included. The values in HSE06-D3(BJ), rev-vdW-DF2, RPBE and ωB97M-V are such single points on r²SCAN+rVV10's structures, and not those methods' own minima or saddles. RPBE has no dispersion term, so can put a state that dispersion binds, as it does a large adsorbed molecule, far too high.", "search": "Each changed surface was searched with the potential PET-MAD-S 1.6, learned from r²SCAN without spin, with D3(BJ) added, in 432 to 720 relaxations from random starts, short hot dynamics, ligands placed anew and hops of anions. Only forms in which every ligand is whole and bonded to the reacting atom, and no other metal atom has moved by over 1.6 Å, were counted. Those counts include a deeper search, from new starts and with more moves of anions, for the surface with 3 Br on its Hf atom and 3 F fewer, the surface with 4 Br on its Hf atom and 4 F fewer and the surface without its Hf atom and 4 F. The vacancy was also searched without the limit on moves, which gained 0.1 eV at most. More starts were then made from these states' forms and their relatives' (with other ligands, or more or fewer, on this slab or a like one), and most were first relaxed and ranked with a second learned potential. Such a start led DFT to the given form of [the starting surface]. This record's counts and times leave out that ranking, and the starts that weren't kept. Molecules' shapes and spins were searched with the learned potential OrbMol-v2. DFT relaxed the lowest one or few of each, and its own lowest is given. A lower form may exist."}, "known_errors": ["This sort missed our check against the temperatures at which chlorosilanes and TiCl₄ begin to etch fluoride powders, which tests only an order. Over 17 cases, the energy of an atom's whole removal from one flat face in r²SCAN+rVV10 put 28 of 38 like pairs (74%) in the measured order, where the mark was 75% and chance gives 50%. Those cases rest on seven slabs, and no other ligand or sort of surface was tested.", "A search with twice the effort and another seed led DFT to a form of one of the changed surfaces over 0.1 eV lower in 11 of 46 repeated cases (by up to 1.33 eV). Those repeats were made without any deeper search. On halides, slabs with 1.5 to 2.1 times the atoms changed 12 cases' energies by 0.076 eV on average (2.1% of their mean size), and by at most 0.22. VASP, on the same structures and where it found the same total moments, changed 26 cases' energies by 0.035 eV on average (1.3% of their mean size), and by at most 0.18. A finer k-mesh changed 24 cases' energies by 0.007 eV on average (0.2% of their mean size), and by at most 0.08.", "With two or more ligands on the atom, one search alone can miss a far lower form. ", "Molecules and crystals passed our check of the changes between like cases, against measured or tabulated enthalpies, which include the vibrations that these energies lack. r²SCAN+rVV10's mean errors, with their shares of the enthalpies' mean size, were 0.17 eV (5%) for 19 sublimations of halides, 0.10 eV (9%) for 13 gaseous dimers and adducts, 0.31 eV (33%) for 9 gas reactions that each exchange two to four F for Cl (half of it from InF₃ alone) and 0.33 eV (35%) for 4 reactions that form gaseous acetylacetonates. In the first two groups its values mostly lie above the enthalpies. On r²SCAN+rVV10's structures the four shares were 4, 8, 50 and 52% in HSE06-D3(BJ); 11, 10, 39 and 46% in rev-vdW-DF2; 43, 42, 41 and 53% in RPBE; 4, 5, 35 and 24% in ωB97M-V.", "Energies are electronic ones, extrapolated to no smearing, with no zero-point, thermal or entropy terms and no spin–orbit coupling. They hold for this slab and coverage, and the slab's size wasn't varied for this case.", "These are differences between minima. No barrier was calculated, nor any decomposition of the ligands, and each gas is the one written molecule, though some would condense or form larger ones."], "doubts": ["An amorphous surface has many unlike sites, and this is one site of one small model."], "values": [{"quantity": "energy to take up the last ligand from its acid", "definition": "[the surface with 3 Br on its Hf atom and 3 F fewer] + HBr → [the surface with 4 Br on its Hf atom and 4 F fewer] + HF", "eV": {"r²SCAN+rVV10": 0.67, "HSE06-D3(BJ)": 0.53, "rev-vdW-DF2": 0.7, "RPBE": 1.12, "ωB97M-V": 0.57}, "agreement": "The 4 methods with dispersion agree on the sign, and span 0.17 eV, or 25% of r²SCAN+rVV10's value. RPBE, without dispersion, has the same sign as r²SCAN+rVV10."}, {"quantity": "energy for the atom to leave with its ligands", "definition": "[the surface with 4 Br on its Hf atom and 4 F fewer] → [the surface without its Hf atom and 4 F] + HfBr₄", "eV": {"r²SCAN+rVV10": 2.29, "HSE06-D3(BJ)": 2.11, "rev-vdW-DF2": 1.47, "RPBE": -1.23, "ωB97M-V": 2.56}, "agreement": "The 4 methods with dispersion agree on the sign, and span 1.09 eV, or 48% of r²SCAN+rVV10's value. RPBE, without dispersion, has the opposite sign to r²SCAN+rVV10."}, {"quantity": "energy for the atom to leave as its plain halide", "definition": "[the starting surface] → [the surface without its Hf atom and 4 F] + HfF₄", "eV": {"r²SCAN+rVV10": 3.19, "HSE06-D3(BJ)": 2.64, "rev-vdW-DF2": 2.25, "ωB97M-V": 3.29}}, {"quantity": "energy of the whole removal from this site", "definition": "[the starting surface] + 4 HBr → [the surface without its Hf atom and 4 F] + HfBr₄ + 4 HF", "eV": {"r²SCAN+rVV10": 3.95, "HSE06-D3(BJ)": 3.05, "rev-vdW-DF2": 3.12, "ωB97M-V": 4.05}}, {"quantity": "energy to take up the last ligand from another reagent", "definition": "[the surface with 3 Br on its Hf atom and 3 F fewer] + SiBr₄ → [the surface with 4 Br on its Hf atom and 4 F fewer] + SiFBr₃", "eV": {"r²SCAN+rVV10": 0.12, "HSE06-D3(BJ)": 0.12, "rev-vdW-DF2": 0.21, "RPBE": 0.66, "ωB97M-V": 0.03}, "agreement": "The 4 methods with dispersion agree on the sign, and span 0.18 eV, or 150% of r²SCAN+rVV10's value. RPBE, without dispersion, has the same sign as r²SCAN+rVV10."}, {"quantity": "energy of the whole removal from this site by that reagent", "definition": "[the starting surface] + 4 SiBr₄ → [the surface without its Hf atom and 4 F] + HfBr₄ + 4 SiFBr₃", "eV": {"r²SCAN+rVV10": 1.75, "HSE06-D3(BJ)": 1.44, "rev-vdW-DF2": 1.2, "ωB97M-V": 1.91}}], "notes": ["In the search for the surface with 3 Br on its Hf atom and 3 F fewer, the learned potential met a form 0.21 eV below its own lowest, in which a ligand was no longer bonded to the reacting atom, and which DFT didn't calculate. That form was passed over, so the state may be metastable.", "With 3 Br, 1 of the surface's own F has gone to a new site, and that state's energy includes this, on which the methods can differ much.", "In the search for the surface with 4 Br on its Hf atom and 4 F fewer, the learned potential met a form 0.39 eV below its own lowest, in which a ligand was no longer bonded to the reacting atom, and which DFT didn't calculate. That form was passed over, so the state may be metastable."], "states": {"about": "All of these are r²SCAN+rVV10's, unless a key names another method. An atom's number is its place in the cell, and a bonded neighbour is any atom within about 1.3 times the sum of the covalent radii. A slab's gap and edges are those of the whole thin slab at its k-points, surface states and underside included, so they aren't the material's own. Where a molecule has no bound empty level, its LUMO is a state of its box. The dipole is the whole cell's, and is positive where its positive end is on top. Numbers differ from state to state. Positions are those of the reacting atom, its ligands and their bonded neighbours, or of the atoms around a vacancy, with the vacuum along +z.", "each": [{"state": "the starting surface", "formula": "Hf₂₆O₂₆F₅₂", "other_starts_relaxed_by_dft_lie_higher_by_eV": [0.24], "bonded_neighbours_Å": {"Hf59": "F48 1.88, F13 2.02, F25 2.12, F28 2.12, F46 2.13, F42 2.18, O89 2.20"}, "bonds_that_tie_it_to_the_surface_Å": {"Hf59": [2.02, 2.12, 2.12, 2.13, 2.18, 2.2]}, "bader_charges_e": {"Hf59": 2.86}, "gap_eV": {"r²SCAN+rVV10": 4.99, "HSE06-D3(BJ)": 6.2}, "band_edges_from_the_vacuum_eV": {"r²SCAN+rVV10": {"highest_filled": -8.75, "lowest_empty": -3.75}, "HSE06-D3(BJ)": {"highest_filled": -9.54, "lowest_empty": -3.34}}, "dipole_e_Å": -0.16, "positions_Å": "F13 4.50 -0.51 15.27; F25 7.27 -3.07 15.65; F28 6.74 0.88 15.06; F42 4.94 -2.58 16.37; F46 8.11 -1.32 14.35; F48 6.92 -0.79 17.37; Hf59 6.40 -1.14 15.60; O89 5.67 -2.30 13.86"}, {"state": "the surface with 3 Br on its Hf atom and 3 F fewer", "formula": "Hf₂₆O₂₆Br₃F₄₉", "other_starts_relaxed_by_dft_lie_higher_by_eV": [0.45, 0.45, 0.84], "bonded_neighbours_Å": {"Hf56": "F46 1.97, F11 2.03, O86 2.16, Br103 2.47, Br104 2.65, Br102 2.74"}, "bonds_that_tie_it_to_the_surface_Å": {"Hf56": [1.97, 2.03, 2.16]}, "ligands'_bonds_to_metal_atoms_Å": ["Br: Br102–Hf50 2.72, Br102–Hf56 2.74", "Br: Br103–Hf56 2.47", "Br: Br104–Hf53 2.69, Br104–Hf56 2.65"], "rise_from_its_starting_place_Å": 0.13, "bader_charges_e": {"Hf56": 2.58, "Br102": -0.61, "Br103": -0.54, "Br104": -0.6, "sum over the ligands": -1.75}, "gap_eV": {"r²SCAN+rVV10": 4.14, "HSE06-D3(BJ)": 5.01}, "dipole_e_Å": -0.16}, {"state": "the surface with 4 Br on its Hf atom and 4 F fewer", "formula": "Hf₂₆O₂₆Br₄F₄₈", "other_starts_relaxed_by_dft_lie_higher_by_eV": [0.06, 0.07, 0.27, 0.51, 0.53, 0.57], "bonded_neighbours_Å": {"Hf55": "F23 2.02, F45 2.06, O85 2.26, Br102 2.48, Br104 2.75, Br101 2.75, Br103 2.83"}, "bonds_that_tie_it_to_the_surface_Å": {"Hf55": [2.02, 2.06, 2.26]}, "ligands'_bonds_to_metal_atoms_Å": ["Br: Br101–Hf55 2.75, Br101–Hf62 2.75", "Br: Br102–Hf55 2.48", "Br: Br103–Hf52 2.67, Br103–Hf55 2.83", "Br: Br104–Hf49 2.69, Br104–Hf55 2.75"], "rise_from_its_starting_place_Å": 0.41, "bader_charges_e": {"Hf55": 2.53, "Br101": -0.59, "Br102": -0.55, "Br103": -0.61, "Br104": -0.59, "sum over the ligands": -2.34}, "gap_eV": {"r²SCAN+rVV10": 3.9, "HSE06-D3(BJ)": 4.72}, "band_edges_from_the_vacuum_eV": {"r²SCAN+rVV10": {"highest_filled": -7.94, "lowest_empty": -4.03}, "HSE06-D3(BJ)": {"highest_filled": -8.43, "lowest_empty": -3.71}}, "dipole_e_Å": -0.16, "positions_Å": "F23 4.61 -0.77 15.60; F45 7.27 -3.33 15.69; Hf49 3.67 -2.57 14.76; Hf52 7.60 -3.32 13.59; Hf55 6.46 -1.46 16.01; Hf62 6.27 2.11 13.24; O85 5.77 -2.31 14.04; Br101 6.88 1.25 15.78; Br102 7.44 -1.19 18.27; Br103 8.96 -1.30 14.70; Br104 4.71 -3.24 17.15"}, {"state": "HBr", "formula": "HBr", "bonded_neighbours_Å": {"H1": "Br2 1.42"}, "bader_charges_e": {"H1": 0.13, "Br2": -0.13}}, {"state": "HF", "formula": "HF", "bonded_neighbours_Å": {"H1": "F2 0.92"}, "bader_charges_e": {"H1": 0.72, "F2": -0.72}}, {"state": "the surface without its Hf atom and 4 F", "formula": "Hf₂₅O₂₆F₄₈", "other_starts_relaxed_by_dft_lie_higher_by_eV": [0.02, 0.18, 0.25, 0.31], "bonded_neighbours_Å": {"O84": "Hf52 2.00, Hf49 2.10, Hf50 2.25", "F23": "Hf49 1.91", "Hf52": "F45 1.90, F11 2.25, O84 2.00, O91 2.01, O81 2.18, O86 2.30", "F26": "Hf61 1.88", "Hf49": "F23 1.91, F5 2.12, O99 2.01, O85 2.07, O84 2.10, O98 2.19", "Hf61": "F26 1.88, F47 2.04, F34 2.06, F6 2.07, F33 2.09, F9 2.13, F17 2.20", "F44": "Hf70 1.89", "Hf54": "O81 2.01, O96 2.01, O99 2.02, O94 2.08, F24 2.04, F36 2.16"}, "gap_eV": {"r²SCAN+rVV10": 5.14, "HSE06-D3(BJ)": 6.32}, "dipole_e_Å": -0.27, "positions_Å": "F23 4.69 -2.60 16.43; F26 7.35 1.70 15.04; F44 -0.54 -2.48 16.90; Hf49 3.75 -2.59 14.77; Hf52 7.45 -3.10 13.52; Hf54 4.78 -5.40 12.50; Hf61 6.44 1.83 13.40; O84 5.61 -2.37 13.82"}, {"state": "HfBr₄", "formula": "HfBr₄", "bonded_neighbours_Å": {"Hf1": "Br3 2.45, Br4 2.45, Br2 2.45, Br5 2.45"}, "bader_charges_e": {"Hf1": 2.22, "Br2": -0.56, "Br3": -0.56, "Br4": -0.56, "Br5": -0.56}, "homo_lumo_gap_eV": {"r²SCAN+rVV10": 5.02, "HSE06-D3(BJ)": 5.81}, "positions_Å": "Hf1 8.43 7.69 7.68; Br2 9.73 6.19 6.25; Br3 6.28 6.65 8.22; Br4 9.66 8.13 9.74; Br5 8.03 9.80 6.50"}, {"state": "HfF₄", "formula": "HfF₄", "bonded_neighbours_Å": {"Hf1": "F5 1.89, F2 1.89, F4 1.89, F3 1.89"}, "bader_charges_e": {"Hf1": 2.78, "F5": -0.69}}, {"state": "SiBr₄", "formula": "SiBr₄", "bonded_neighbours_Å": {"Si1": "Br4 2.19, Br3 2.19, Br5 2.19, Br2 2.19"}, "bader_charges_e": {"Si1": 2.72}}, {"state": "SiFBr₃", "formula": "SiBr₃F", "bonded_neighbours_Å": {"Si1": "F2 1.58, Br3 2.18, Br4 2.18, Br5 2.18"}, "bader_charges_e": {"Si1": 2.94, "F2": -0.86, "Br5": -0.69}}]}, "run_times": ["r²SCAN+rVV10 relaxation in our DFT code, with the learned potential PET-MAD choosing the steps, 26 runs (99 to 104 atoms): 48 to 323 s each on 16 vCPUs (AMD EPYC, Intel Xeon, Intel Xeon 6975P-C).", "r²SCAN+rVV10 single point in our DFT code, with a search for lower electronic states, 26 runs (99 to 104 atoms): 106 to 452 s each on 16 vCPUs (AMD EPYC, AMD EPYC 9755, Intel Xeon, Intel Xeon 6975P-C).", "search for low forms with the learned potential PET-MAD and D3(BJ), 11 runs (99 to 104 atoms): 821 to 4,602 s each on 16 vCPUs (AMD EPYC, Intel Xeon).", "search for low forms with the learned potential PET-MAD and D3(BJ) (104 atoms): 1,740 s on 32 vCPUs (AMD EPYC).", "rev-vdW-DF2 single point in our DFT code, with a search for lower electronic states, 5 runs (99 to 104 atoms): 53 to 152 s each on 16 vCPUs (AMD EPYC, AMD EPYC 9755, Intel Xeon, Intel Xeon 6975P-C).", "RPBE single point in our DFT code, with a search for lower electronic states, 5 runs (99 to 104 atoms): 50 to 140 s each on 16 vCPUs (AMD EPYC, AMD EPYC 9755, Intel Xeon).", "HSE06-D3(BJ) single point in our DFT code, with a search for lower electronic states, 3 runs (104 atoms): 21 to 25 s each on one H100.", "ωB97M-V single point in our DFT code, with a search for lower electronic states, 3 runs (104 atoms): 55 to 72 s each on one H100.", "search for a molecule's low forms with the learned potential OrbMol-v2, 6 runs (2 to 5 atoms): 9 to 16 s each on 8 vCPUs (AMD EPYC, Intel Xeon).", "r²SCAN+rVV10 relaxation of a molecule in our DFT code, with the learned potential OrbMol-v2 choosing the steps, 6 runs (2 to 5 atoms): 12 to 27 s each on 16 vCPUs (AMD EPYC).", "r²SCAN+rVV10 single point of a molecule in our DFT code, with a search for lower electronic states, 6 runs (2 to 5 atoms): 32 to 78 s each on 8 vCPUs (AMD EPYC).", "rev-vdW-DF2 single point of a molecule in our DFT code, with a search for lower electronic states, 6 runs (2 to 5 atoms): 18 to 50 s each on 8 vCPUs (AMD EPYC, Intel Xeon).", "RPBE single point of a molecule in our DFT code, with a search for lower electronic states, 6 runs (2 to 5 atoms): 9 to 20 s each on 8 vCPUs (AMD EPYC, Intel Xeon).", "HSE06-D3(BJ) single point of a molecule in our DFT code, with a search for lower electronic states, 2 runs (2 atoms): 19 to 21 s each on 8 vCPUs (AMD EPYC).", "ωB97M-V single point of a molecule in our DFT code, with a search for lower electronic states, 2 runs (2 atoms): 59 to 66 s each on 8 vCPUs (AMD EPYC).", "HSE06-D3(BJ) single point in our DFT code, with a search for lower electronic states, 2 runs (99 atoms): 599 to 848 s each on 16 vCPUs (AMD EPYC, Intel Xeon).", "ωB97M-V single point in our DFT code, with a search for lower electronic states, 2 runs (99 atoms): 1,665 to 1,842 s each on 16 vCPUs (AMD EPYC).", "HSE06-D3(BJ) single point of a molecule in our DFT code, with a search for lower electronic states, 4 runs (5 atoms): 8 to 11 s each on one H200.", "ωB97M-V single point of a molecule in our DFT code, with a search for lower electronic states, 2 runs (5 atoms): 15 to 17 s each on one H200.", "ωB97M-V single point of a molecule in our DFT code, with a search for lower electronic states, 2 runs (5 atoms): 17 s each on one H100."]}